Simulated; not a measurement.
{"formula": "SrCuAu4Ga2", "space_group": "R-3m", "property": "electric field gradients and quadrupole couplings", "method": {"name": "r²SCAN", "program": "dft", "known_error": "These runs use's own PAW data, which differ from the ground state's."}, "notes": ["The gradients are for atoms at rest. Vzz is the tensor's principal value of largest size. A coupling is the size of eQVzz/h, for the isotope's tabulated quadrupole moment Q (Stone, IAEA, INDC(NDS)-0833, 2021). A site's number counts its element's sites in the structure's order.", "Spin–orbit coupling is left out, which can move the gradients at and beside Au. In our tests it moved some heavy elements' by next to nothing, and Bi's in Bi₂Se₃ by over half."], "caution": "Some of these results are doubtful; see the notes after them.", "structure": {"cell": {"a": 4.405, "c": 27.949}, "sites": [["Sr", "3a", 0, 0, 0], ["Cu", "3b", 0, 0, 0.5], ["Au", "6c", 0, 0, 0.1391], ["Au", "6c", 0, 0, 0.4064], ["Ga", "6c", 0, 0, 0.2413]], "relaxed_in": "r²SCAN", "starting_structure": "a calculated one from the Alexandria database"}, "values": {"sites": {"Sr": {"Vzz_1e21_V_per_m2": -0.59, "asymmetry": 0.0, "isotope": "87Sr", "quadrupole_coupling_size_MHz": 4.34, "highest_NQR_line_MHz": 0.723}, "Cu": {"Vzz_1e21_V_per_m2": 0.93, "asymmetry": 0.0, "isotope": "63Cu", "quadrupole_coupling_size_MHz": 4.93, "highest_NQR_line_MHz": 2.46}, "Au1": {"Vzz_1e21_V_per_m2": 7.73, "asymmetry": 0.0, "Vzz_axis": "along c (towards a neighbouring Ga)", "isotope": "197Au", "quadrupole_coupling_size_MHz": 102, "highest_NQR_line_MHz": 51.1}, "Au2": {"Vzz_1e21_V_per_m2": 4.23, "asymmetry": 0.0, "Vzz_axis": "along c (towards a neighbouring Cu)", "isotope": "197Au", "quadrupole_coupling_size_MHz": 56.0, "highest_NQR_line_MHz": 28.0}, "Ga": {"Vzz_1e21_V_per_m2": 4.68, "asymmetry": 0.0, "isotope": "69Ga", "quadrupole_coupling_size_MHz": 19.4, "highest_NQR_line_MHz": 9.68}}}, "ground_state": {"method": "r²SCAN", "program": "dft", "energy_above_hull_meV_per_atom": 94, "magnetic_order": "none"}, "notes_on_the_results": {"notes": ["At Au2, a coarser mesh of k-points changes the gradient by 13%.", "By Löwdin's projections in the DFT code, Au1's d orbitals hold 9.69 electrons, and dxy + dx²−y² − (dxz + dyz)/2 − dz² is +0.01, with z along the axis of Vzz; Au2's d orbitals hold 9.63 electrons, and dxy + dx²−y² − (dxz + dyz)/2 − dz² is −0.06, with z along the axis of Vzz. These counts move charge from anions to cations, so they compare only between sites with like neighbours, and to about 0.03 electron. A positive imbalance makes Vzz more positive, but uneven p orbitals, which aren't counted, often outweigh it.", "The gradient at Au1 and Au2 is less sure than the known error says. Those of linear gold(I) were 11 to 38% too small, and those of square-planar gold(III) up to 1.9 mm/s off, most of all where the measured one is near zero.", "At Sr, Cu and Ga, a coarser mesh of k-points may change the gradient by up to a quarter, or by 0.04 × 10²¹ V/m² where it is small."]}, "run_times": {"this_property": ["r²SCAN single point with electric field gradients (8 atoms, 2,700 k-points): 2.5 min on 4 vCPUs (Intel Xeon).", "r²SCAN single point with electric field gradients on a coarser k-mesh as a check (8 atoms, 1,350 k-points): 46 s on 4 vCPUs (Intel Xeon).", "r²SCAN single point (8 atoms, 722 k-points): 35 s on 4 vCPUs (AMD EPYC).", "Together these used 15 vCPU-minutes."]}}